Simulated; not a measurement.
{"series": "Ions by the loss of H from fluorinated dimethyl ethers, in the gas", "what_changes": "the number and places of the fluorines", "about": "These values are gathered from the members' own records, and the series may have further members that aren't given here. A pair of members is compared in the methods that have both. The methods disagree on it if two put it in opposite orders, each by more than any stated margin, and it's otherwise too close to tell if one is within that margin. Signs are counted likewise. A percentage is null where the mean size is within the margin. Agreement between methods doesn't show that they're right.", "quantities": [{"quantity": "the threshold at 0 K of dissociative attachment, with the electron on what is lost, in eV"}, {"quantity": "the threshold at 0 K of dissociative ionisation, in eV", "methods_and_checks": ["A threshold is the least energy that an electron has to bring for the parts at rest, with no barrier or resonance calculated, and a negative one means that the step gives out energy. Single points in PySCF, in a triple-zeta basis with diffuse functions (quadruple zeta for CCSD(T)), on ωB97X-D3(BJ) structures, with a shared spin–orbit shift and, unless the value is vertical, zero-point energy. A member may never have been made. Each ion has the lowest form that any start reached. Other isomers weren't searched for, and may lie lower. The check that follows covers only the members that are marked as within it. On 16 measured thresholds of dissociative ionisation (of halomethanes, three hydrides and three carbonyls), ωB97M-V is off by a mean of 0.25 eV (2.1%), which passes the limit of 3% that was set beforehand, as do its trends."], "members": [{"member": "e⁻ + Me2O → CH2OMe⁺ + H + 2 e⁻", "note": "It's within the check.", "ωB97M-V": 10.99, "PBE0-D3(BJ)": 11.01, "r²SCAN-D4": 11.03, "B2GP-PLYP-D3(BJ)": 10.93, "CCSD(T)": 11.02}, {"member": "e⁻ + CHF2OCH3 → CH3OCF2⁺ + H + 2 e⁻", "note": "It's within the check.", "ωB97M-V": 11.51, "PBE0-D3(BJ)": 11.46, "r²SCAN-D4": 11.44, "B2GP-PLYP-D3(BJ)": 11.51, "CCSD(T)": 11.63}, {"member": "e⁻ + CHF2OCH3 → CHF2OCH2⁺ + H + 2 e⁻", "note": "It's within the check.", "ωB97M-V": 11.92, "PBE0-D3(BJ)": 11.93, "r²SCAN-D4": 11.93, "B2GP-PLYP-D3(BJ)": 11.9, "CCSD(T)": 11.98}, {"member": "e⁻ + CF3OCH3 → CF3OCH2⁺ + H + 2 e⁻", "note": "It's within the check.", "ωB97M-V": 12.3, "PBE0-D3(BJ)": 12.3, "r²SCAN-D4": 12.3, "B2GP-PLYP-D3(BJ)": 12.29, "CCSD(T)": 12.37}, {"member": "e⁻ + CF3OCHF2 → CF3OCF2⁺ + H + 2 e⁻", "note": "It's within the check.", "ωB97M-V": 12.47, "PBE0-D3(BJ)": 12.4, "r²SCAN-D4": 12.33, "B2GP-PLYP-D3(BJ)": 12.5, "CCSD(T)": 12.63}], "agreement": {"margin": 0.05, "all methods": {"on_each_member's_sign": {"agree": 5, "disagree": 0}, "on_each_pair's_order": {"agree": 9, "disagree": 0, "too_close_to_tell": 1}}, "PBE0-D3(BJ) against ωB97M-V": {"on_each_member's_sign": {"agree": 5, "disagree": 0}, "on_each_pair's_order": {"agree": 10, "disagree": 0}, "mean_difference": -0.018, "mean_absolute_difference_as_percent_of_the_mean_size": 0.3, "mean_absolute_difference_in_changes_between_members_as_percent_of_their_mean_size": 6.4}, "r²SCAN-D4 against ωB97M-V": {"on_each_member's_sign": {"agree": 5, "disagree": 0}, "on_each_pair's_order": {"agree": 9, "disagree": 0, "too_close_to_tell": 1}, "mean_difference": -0.032, "mean_absolute_difference_as_percent_of_the_mean_size": 0.4, "mean_absolute_difference_in_changes_between_members_as_percent_of_their_mean_size": 11.7}, "B2GP-PLYP-D3(BJ) against ωB97M-V": {"on_each_member's_sign": {"agree": 5, "disagree": 0}, "on_each_pair's_order": {"agree": 10, "disagree": 0}, "mean_difference": -0.012, "mean_absolute_difference_as_percent_of_the_mean_size": 0.2, "mean_absolute_difference_in_changes_between_members_as_percent_of_their_mean_size": 5.3}, "CCSD(T) against ωB97M-V": {"on_each_member's_sign": {"agree": 5, "disagree": 0}, "on_each_pair's_order": {"agree": 10, "disagree": 0}, "mean_difference": 0.088, "mean_absolute_difference_as_percent_of_the_mean_size": 0.7, "mean_absolute_difference_in_changes_between_members_as_percent_of_their_mean_size": 8.5}}}, {"quantity": "the threshold at 0 K of dissociative attachment, with the electron on what remains, in eV"}]}